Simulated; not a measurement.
{"material": "amorphous Ho₀.₇Ta₀.₃O₁.₈ on 4H-SiC", "family": "amorphous insulators on GaN and silicon carbide", "design": {"channel": "4H-SiC", "host": "Ho", "guest": "Ta", "share": 0.3, "nitrogen": 0}, "what": "one periodic stack of amorphous Ho₀.₇Ta₀.₃O₁.₈ and 4H-SiC(0001), with two interfaces", "formula": "Ho21Ta9C120H24O66Si120", "method": "Quenched from the melt with the learned potential PET-MAD, and partly relaxed in r²SCAN (our DFT code) with the channel's inner planes held. The barriers use this stack's line-up, HSE06 edges for the channel, and dielectric-dependent PBE0 edges for the vibrating glass. The channel is two mirrored halves, whose backs are capped with hydrogen and face each other across a gap.", "check_against_measurements": {"summary": "Barriers for holes were compared with 18 photoemission values from three groups, mostly of simple oxides on GaN. A change of insulator within one group's values was 0.63 eV off, against 1.03 eV for predicting no change, but among the metal oxides alone it was hardly better than predicting no change. Barriers for electrons failed the same check (1.6 eV off, no better than no change), and oxynitrides, the interface's own dipole and the other properties are unchecked.", "properties": {"barrier for holes": {"bar": "missed, with an error in a change of 0.63 eV, where 0.5 was allowed and predicting no change gives 1.03", "least_change_taken_as_resolved": "0.65 eV"}}, "failed": {"barrier for electrons": "an error in a change of 1.63 eV, against a bar of 0.50 and 1.60 for predicting no change"}}, "known_limit": "Against 12 measured cases on GaN and SiC, ten of this method's conduction edges were within about 0.8 eV, as often high as low. MgO's was about 3 eV too low, and that of an oxide of Al and Ti 1.5 eV too high. So a change in the barrier for electrons between insulators was no better than predicting none. Where our DFT code holds a lanthanide's 4f shell in the core, it uses pslibrary's PAW files with an added f projector. That projector was set by agreement with VASP, so a repeat in VASP isn't wholly independent.", "caveats": ["The learned potential treated Ho as Y. DFT has Ho with its 4f shell in the core, so the edges leave out any 4f levels.", "By our own rule, a cell is partly crystallised if its cations' strongest Bragg peak is over half a perfect crystal's. Glassy ones have 0.15 to 0.4 of it, and some lie between.", "The hybrid's gaps of these glasses can miss those of real films by about 2 eV either way. Silica's is 9.9 eV against a measured 8.9 (Afanas'ev and Stesmans, 2000), and MgO's barriers on GaN are 2.3 eV for holes and 0.1 for electrons, against a measured 1.2 and 2.8 (Supardan and colleagues, 2019)."], "quench_ps": 13.8, "partly_crystallised": false, "strongest_bragg_peak_of_the_cations": 0.287, "barriers_ev": {"electrons": 0.661, "holes": 2.251}, "r2scan_gap_at_one_k_point_ev": 2.422, "largest_force_left_ev_angstrom": 0.063, "structure_from_learned_potential": {"lattice_angstrom": [[9.228, 5.328, 0.0], [-9.228, 5.328, 0.0], [0.0, 0.0, 42.72]], "sites_fractional": [["Si", 0.9968, 0.4975, 0.6431], ["Si", 0.164, 0.8317, 0.6404], ["Si", 0.9966, 0.9973, 0.6408], ["Si", 0.1588, 0.3285, 0.6443], ["Si", 0.3323, 0.6715, 0.6416], ["Si", 0.3346, 0.1699, 0.6436], ["Si", 0.5017, 0.5055, 0.6431], ["Si", 0.666, 0.8387, 0.638], ["Si", 0.495, 0.9983, 0.6403], ["Si", 0.6669, 0.3341, 0.643], ["Si", 0.8351, 0.6655, 0.6406], ["Si", 0.8256, 0.1611, 0.6415], ["C", 0.1633, 0.6642, 0.627], ["C", 0.3305, 0.0012, 0.6273], ["C", 0.1659, 0.1667, 0.6282], ["C", 0.3296, 0.4996, 0.6294], ["C", 0.497, 0.8341, 0.6253], ["C", 0.5004, 0.3366, 0.6282], ["C", 0.6677, 0.6693, 0.627], ["C", 0.8341, 0.0024, 0.6253], ["C", 0.6625, 0.1654, 0.6271], ["C", 0.8328, 0.4983, 0.6269], ["C", 0.9992, 0.8328, 0.6261], ["C", 0.995, 0.3303, 0.6282], ["Si", 0.1657, 0.6657, 0.5827], ["Si", 0.3328, 0.0007, 0.5827], ["Si", 0.1669, 0.1672, 0.5833], ["Si", 0.3323, 0.4993, 0.5837], ["Si", 0.4991, 0.8334, 0.5817], ["Si", 0.5, 0.334, 0.5834], ["Si", 0.6667, 0.6665, 0.5825], ["Si", 0.834, 0.001, 0.5818], ["Si", 0.666, 0.1667, 0.5826], ["Si", 0.8333, 0.4994, 0.5828], ["Si", 0.9999, 0.8332, 0.5822], ["Si", 0.9992, 0.3327, 0.5833], ["C", 0.1667, 0.5, 0.5679], ["C", 0.3333, 0.8333, 0.5679], ["C", 0.1667, 1.0, 0.5679], ["C", 0.3333, 0.3333, 0.5679], ["C", 0.5, 0.6667, 0.5679], ["C", 0.5, 0.1667, 0.5679], ["C", 0.6667, 0.5, 0.5679], ["C", 0.8333, 0.8333, 0.5679], ["C", 0.6667, 1.0, 0.5679], ["C", 0.8333, 0.3333, 0.5679], ["C", 0.0, 0.6667, 0.5679], ["C", 0.0, 0.1667, 0.5679], ["Si", 0.1667, 0.5, 0.5236], ["Si", 0.3333, 0.8333, 0.5236], ["Si", 0.1667, 1.0, 0.5236], ["Si", 0.3333, 0.3333, 0.5236], ["Si", 0.5, 0.6667, 0.5236], ["Si", 0.5, 0.1667, 0.5236], ["Si", 0.6667, 0.5, 0.5236], ["Si", 0.8333, 0.8333, 0.5236], ["Si", 0.6667, 1.0, 0.5236], ["Si", 0.8333, 0.3333, 0.5236], ["Si", 0.0, 0.6667, 0.5236], ["Si", 0.0, 0.1667, 0.5236], ["C", 0.1667, 0.6667, 0.5088], ["C", 0.3333, 0.0, 0.5088], ["C", 0.1667, 0.1667, 0.5088], ["C", 0.3333, 0.5, 0.5088], ["C", 0.5, 0.8333, 0.5088], ["C", 0.5, 0.3333, 0.5088], ["C", 0.6667, 0.6667, 0.5088], ["C", 0.8333, 0.0, 0.5088], ["C", 0.6667, 0.1667, 0.5088], ["C", 0.8333, 0.5, 0.5088], ["C", 0.0, 0.8333, 0.5088], ["C", 0.0, 0.3333, 0.5088], ["Si", 0.1667, 0.6667, 0.4647], ["Si", 0.3333, 0.0, 0.4647], ["Si", 0.1667, 0.1667, 0.4647], ["Si", 0.3333, 0.5, 0.4647], ["Si", 0.5, 0.8333, 0.4647], ["Si", 0.5, 0.3333, 0.4647], ["Si", 0.6667, 0.6667, 0.4647], ["Si", 0.8333, 0.0, 0.4647], ["Si", 0.6667, 0.1667, 0.4647], ["Si", 0.8333, 0.5, 0.4647], ["Si", 0.0, 0.8333, 0.4647], ["Si", 0.0, 0.3333, 0.4647], ["C", 1.0, 0.5, 0.4501], ["C", 0.1667, 0.8333, 0.4501], ["C", 0.0, 0.0, 0.4501], ["C", 0.1667, 0.3333, 0.4501], ["C", 0.3333, 0.6667, 0.4501], ["C", 0.3333, 0.1667, 0.4501], ["C", 0.5, 0.5, 0.4501], ["C", 0.6667, 0.8333, 0.4501], ["C", 0.5, 1.0, 0.4501], ["C", 0.6667, 0.3333, 0.4501], ["C", 0.8333, 0.6667, 0.4501], ["C", 0.8333, 0.1667, 0.4501], ["Si", 1.0, 0.5, 0.4057], ["Si", 0.1667, 0.8333, 0.4057], ["Si", 0.0, 0.0, 0.4057], ["Si", 0.1667, 0.3333, 0.4057], ["Si", 0.3333, 0.6667, 0.4057], ["Si", 0.3333, 0.1667, 0.4057], ["Si", 0.5, 0.5, 0.4057], ["Si", 0.6667, 0.8333, 0.4057], ["Si", 0.5, 1.0, 0.4057], ["Si", 0.6667, 0.3333, 0.4057], ["Si", 0.8333, 0.6667, 0.4057], ["Si", 0.8333, 0.1667, 0.4057], ["C", 0.1667, 0.6667, 0.391], ["C", 0.3333, 0.0, 0.391], ["C", 0.1667, 0.1667, 0.391], ["C", 0.3333, 0.5, 0.391], ["C", 0.5, 0.8333, 0.391], ["C", 0.5, 0.3333, 0.391], ["C", 0.6667, 0.6667, 0.391], ["C", 0.8333, 0.0, 0.391], ["C", 0.6667, 0.1667, 0.391], ["C", 0.8333, 0.5, 0.391], ["C", 0.0, 0.8333, 0.391], ["C", 0.0, 0.3333, 0.391], ["H", 0.1667, 0.6667, 0.3659], ["H", 0.3333, 0.0, 0.3659], ["H", 0.1667, 0.1667, 0.3659], ["H", 0.3333, 0.5, 0.3659], ["H", 0.5, 0.8333, 0.3659], ["H", 0.5, 0.3333, 0.3659], ["H", 0.6667, 0.6667, 0.3659], ["H", 0.8333, 0.0, 0.3659], ["H", 0.6667, 0.1667, 0.3659], ["H", 0.8333, 0.5, 0.3659], ["H", 0.0, 0.8333, 0.3659], ["H", 0.0, 0.3333, 0.3659], ["Si", 0.9997, 0.5017, 0.0007], ["Si", 0.1699, 0.8374, 0.9994], ["Si", 0.9998, 0.9996, 0.9984], ["Si", 0.1619, 0.3345, 0.9985], ["Si", 0.3361, 0.6719, 0.9984], ["Si", 0.3344, 0.1686, 0.0001], ["Si", 0.4992, 0.4982, 0.9996], ["Si", 0.6656, 0.8292, 0.9995], ["Si", 0.5072, 0.006, 0.0013], ["Si", 0.6637, 0.3363, 0.9988], ["Si", 0.84, 0.6712, 0.9994], ["Si", 0.8355, 0.1725, 0.0002], ["C", 0.1683, 0.6696, 0.0137], ["C", 0.3355, 0.0022, 0.0145], ["C", 0.1654, 0.1682, 0.013], ["C", 0.3324, 0.5014, 0.013], ["C", 0.5018, 0.8343, 0.0147], ["C", 0.4988, 0.3342, 0.0152], ["C", 0.6681, 0.6645, 0.0141], ["C", 0.833, 0.0012, 0.0133], ["C", 0.6712, 0.1742, 0.015], ["C", 0.8327, 0.5017, 0.014], ["C", 0.0035, 0.837, 0.0146], ["C", 0.0006, 0.3359, 0.0154], ["Si", 0.1672, 0.6674, 0.0586], ["Si", 0.3334, 0.0003, 0.0588], ["Si", 0.1662, 0.1669, 0.0582], ["Si", 0.3331, 0.5002, 0.0582], ["Si", 0.5002, 0.8331, 0.0588], ["Si", 0.4999, 0.3336, 0.059], ["Si", 0.6668, 0.666, 0.0586], ["Si", 0.8332, 0.0001, 0.0583], ["Si", 0.6678, 0.1685, 0.059], ["Si", 0.8327, 0.5001, 0.0586], ["Si", 0.0007, 0.8341, 0.0588], ["Si", 0.0002, 0.3336, 0.0592], ["C", 0.1667, 0.5, 0.0735], ["C", 0.3333, 0.8333, 0.0735], ["C", 0.1667, 1.0, 0.0735], ["C", 0.3333, 0.3333, 0.0735], ["C", 0.5, 0.6667, 0.0735], ["C", 0.5, 0.1667, 0.0735], ["C", 0.6667, 0.5, 0.0735], ["C", 0.8333, 0.8333, 0.0735], ["C", 0.6667, 1.0, 0.0735], ["C", 0.8333, 0.3333, 0.0735], ["C", 0.0, 0.6667, 0.0735], ["C", 0.0, 0.1667, 0.0735], ["Si", 0.1667, 0.5, 0.1179], ["Si", 0.3333, 0.8333, 0.1179], ["Si", 0.1667, 1.0, 0.1179], ["Si", 0.3333, 0.3333, 0.1179], ["Si", 0.5, 0.6667, 0.1179], ["Si", 0.5, 0.1667, 0.1179], ["Si", 0.6667, 0.5, 0.1179], ["Si", 0.8333, 0.8333, 0.1179], ["Si", 0.6667, 1.0, 0.1179], ["Si", 0.8333, 0.3333, 0.1179], ["Si", 0.0, 0.6667, 0.1179], ["Si", 0.0, 0.1667, 0.1179], ["C", 0.1667, 0.6667, 0.1326], ["C", 0.3333, 0.0, 0.1326], ["C", 0.1667, 0.1667, 0.1326], ["C", 0.3333, 0.5, 0.1326], ["C", 0.5, 0.8333, 0.1326], ["C", 0.5, 0.3333, 0.1326], ["C", 0.6667, 0.6667, 0.1326], ["C", 0.8333, 0.0, 0.1326], ["C", 0.6667, 0.1667, 0.1326], ["C", 0.8333, 0.5, 0.1326], ["C", 0.0, 0.8333, 0.1326], ["C", 0.0, 0.3333, 0.1326], ["Si", 0.1667, 0.6667, 0.1768], ["Si", 0.3333, 0.0, 0.1768], ["Si", 0.1667, 0.1667, 0.1768], ["Si", 0.3333, 0.5, 0.1768], ["Si", 0.5, 0.8333, 0.1768], ["Si", 0.5, 0.3333, 0.1768], ["Si", 0.6667, 0.6667, 0.1768], ["Si", 0.8333, 0.0, 0.1768], ["Si", 0.6667, 0.1667, 0.1768], ["Si", 0.8333, 0.5, 0.1768], ["Si", 0.0, 0.8333, 0.1768], ["Si", 0.0, 0.3333, 0.1768], ["C", 1.0, 0.5, 0.1914], ["C", 0.1667, 0.8333, 0.1914], ["C", 0.0, 0.0, 0.1914], ["C", 0.1667, 0.3333, 0.1914], ["C", 0.3333, 0.6667, 0.1914], ["C", 0.3333, 0.1667, 0.1914], ["C", 0.5, 0.5, 0.1914], ["C", 0.6667, 0.8333, 0.1914], ["C", 0.5, 1.0, 0.1914], ["C", 0.6667, 0.3333, 0.1914], ["C", 0.8333, 0.6667, 0.1914], ["C", 0.8333, 0.1667, 0.1914], ["Si", 1.0, 0.5, 0.2358], ["Si", 0.1667, 0.8333, 0.2358], ["Si", 0.0, 0.0, 0.2358], ["Si", 0.1667, 0.3333, 0.2358], ["Si", 0.3333, 0.6667, 0.2358], ["Si", 0.3333, 0.1667, 0.2358], ["Si", 0.5, 0.5, 0.2358], ["Si", 0.6667, 0.8333, 0.2358], ["Si", 0.5, 1.0, 0.2358], ["Si", 0.6667, 0.3333, 0.2358], ["Si", 0.8333, 0.6667, 0.2358], ["Si", 0.8333, 0.1667, 0.2358], ["C", 0.1667, 0.6667, 0.2505], ["C", 0.3333, 0.0, 0.2505], ["C", 0.1667, 0.1667, 0.2505], ["C", 0.3333, 0.5, 0.2505], ["C", 0.5, 0.8333, 0.2505], ["C", 0.5, 0.3333, 0.2505], ["C", 0.6667, 0.6667, 0.2505], ["C", 0.8333, 0.0, 0.2505], ["C", 0.6667, 0.1667, 0.2505], ["C", 0.8333, 0.5, 0.2505], ["C", 0.0, 0.8333, 0.2505], ["C", 0.0, 0.3333, 0.2505], ["H", 0.1667, 0.6667, 0.2756], ["H", 0.3333, 0.0, 0.2756], ["H", 0.1667, 0.1667, 0.2756], ["H", 0.3333, 0.5, 0.2756], ["H", 0.5, 0.8333, 0.2756], ["H", 0.5, 0.3333, 0.2756], ["H", 0.6667, 0.6667, 0.2756], ["H", 0.8333, 0.0, 0.2756], ["H", 0.6667, 0.1667, 0.2756], ["H", 0.8333, 0.5, 0.2756], ["H", 0.0, 0.8333, 0.2756], ["H", 0.0, 0.3333, 0.2756], ["O", 0.151, 0.6681, 0.8058], ["O", 0.0052, 0.704, 0.902], ["Ho", 0.9004, 0.7917, 0.853], ["O", 0.8503, 0.1876, 0.9612], ["O", 0.8922, 0.174, 0.8003], ["Ho", 0.1469, 0.1289, 0.7125], ["O", 0.3412, 0.6813, 0.9598], ["O", 0.7439, 0.1157, 0.7393], ["O", 0.1585, 0.4379, 0.7927], ["Ho", 0.9543, 0.617, 0.7185], ["Ta", 0.893, 0.1569, 0.8518], ["O", 0.0508, 0.2097, 0.7491], ["O", 0.158, 0.8544, 0.7385], ["O", 0.3395, 0.1748, 0.6822], ["O", 0.1727, 0.845, 0.9602], ["O", 0.5157, 0.5264, 0.6816], ["Ho", 0.9494, 0.2999, 0.7166], ["O", 0.8598, 0.8433, 0.9058], ["Ho", 0.7875, 0.7948, 0.7087], ["O", 0.3365, 0.3631, 0.7291], ["O", 0.9441, 0.9462, 0.7413], ["O", 0.9832, 0.9838, 0.679], ["O", 0.4783, 0.1299, 0.9072], ["O", 0.1311, 0.4912, 0.9054], ["O", 0.9529, 0.3588, 0.8483], ["O", 0.4259, 0.5988, 0.7721], ["O", 0.6983, 0.2836, 0.8053], ["O", 0.4776, 0.2447, 0.7596], ["Ho", 0.3267, 0.0296, 0.8656], ["O", 0.4974, 0.2662, 0.8501], ["O", 0.723, 0.5962, 0.7393], ["O", 0.495, 0.4898, 0.9603], ["O", 0.8259, 0.3527, 0.9091], ["O", 0.3448, 0.1775, 0.9617], ["Ho", 0.481, 0.4704, 0.8616], ["O", 0.3933, 0.0499, 0.8097], ["O", 0.3387, 0.5802, 0.843], ["O", 0.3416, 0.6973, 0.6798], ["Ho", 0.1579, 0.8858, 0.7936], ["Ta", 0.6297, 0.9819, 0.709], ["O", 0.7372, 0.9023, 0.7848], ["Ta", 0.3142, 0.6356, 0.8032], ["Ho", 0.5331, 0.81, 0.8628], ["O", 0.6592, 0.6877, 0.8404], ["Ho", 0.64, 0.0356, 0.7902], ["O", 0.6926, 0.061, 0.8469], ["O", 0.6028, 0.9255, 0.906], ["O", 0.1656, 0.8231, 0.679], ["O", 0.4669, 0.8306, 0.8104], ["Ta", 0.2914, 0.831, 0.7133], ["O", 0.9151, 0.4425, 0.7477], ["Ho", 0.6819, 0.6429, 0.9291], ["O", 0.9545, 0.0276, 0.8384], ["O", 0.527, 0.0203, 0.9643], ["O", 0.9344, 0.1772, 0.8961], ["O", 0.334, 0.8276, 0.8775], ["O", 0.7999, 0.1407, 0.6804], ["O", 0.9233, 0.8237, 0.797], ["O", 0.5014, 0.6304, 0.8975], ["O", 0.6689, 0.8626, 0.6759], ["O", 0.8607, 0.6864, 0.961], ["Ho", 0.9497, 0.4273, 0.798], ["O", 0.8793, 0.5651, 0.8431], ["O", 0.9932, 0.4922, 0.6819], ["Ho", 0.4036, 0.8839, 0.929], ["O", 0.2265, 0.6533, 0.7324], ["O", 0.8471, 0.6669, 0.6788], ["O", 0.1759, 0.9956, 0.9049], ["O", 0.1437, 0.3398, 0.96], ["O", 0.634, 0.4521, 0.8994], ["Ta", 0.037, 0.856, 0.9294], ["O", 0.4842, 0.9849, 0.6796], ["Ho", 0.3202, 0.4964, 0.9293], ["Ta", 0.9723, 0.3587, 0.9309], ["O", 0.4819, 0.4205, 0.8063], ["O", 0.3577, 0.327, 0.9054], ["O", 0.1352, 0.3104, 0.6828], ["O", 0.6671, 0.8129, 0.9615], ["Ho", 0.2711, 0.3333, 0.7765], ["O", 0.1572, 0.098, 0.7894], ["O", 0.9945, 0.9866, 0.9597], ["O", 0.6717, 0.3362, 0.6809], ["Ho", 0.3923, 0.5855, 0.7179], ["O", 0.9924, 0.4912, 0.9624], ["O", 0.1281, 0.8606, 0.8441], ["Ho", 0.7341, 0.3607, 0.8658], ["Ta", 0.5102, 0.2523, 0.8028], ["Ho", 0.1073, 0.6388, 0.8661], ["O", 0.4633, 0.9513, 0.7368], ["Ho", 0.799, 0.9977, 0.9304], ["O", 0.6424, 0.3392, 0.9606], ["Ta", 0.4838, 0.2809, 0.9295], ["Ho", 0.5433, 0.3689, 0.7149], ["O", 0.5972, 0.8073, 0.7287], ["Ta", 0.9478, 0.0282, 0.7821], ["Ho", 0.6694, 0.6722, 0.7879]]}, "structure_after_r2scan": {"lattice_angstrom": [[9.228, 5.328, 0.0], [-9.228, 5.328, 0.0], [0.0, 0.0, 42.72]], "sites_fractional": [["Si", 0.9973, 0.4974, 0.6438], ["Si", 0.166, 0.8316, 0.6416], ["Si", 0.995, 0.9954, 0.6408], ["Si", 0.1577, 0.3264, 0.6442], ["Si", 0.3321, 0.6692, 0.6422], ["Si", 0.3345, 0.1677, 0.643], ["Si", 0.5014, 0.5024, 0.6431], ["Si", 0.6654, 0.8369, 0.6386], ["Si", 0.4979, 0.0007, 0.6396], ["Si", 0.6694, 0.3356, 0.6432], ["Si", 0.8348, 0.6662, 0.641], ["Si", 0.8251, 0.1599, 0.6419], ["C", 0.1641, 0.6638, 0.6277], ["C", 0.331, 0.0003, 0.6272], ["C", 0.1653, 0.165, 0.6282], ["C", 0.3296, 0.498, 0.6297], ["C", 0.4968, 0.8328, 0.6258], ["C", 0.5008, 0.3348, 0.6282], ["C", 0.6668, 0.668, 0.6271], ["C", 0.8329, 0.0008, 0.6255], ["C", 0.6648, 0.1676, 0.6268], ["C", 0.8341, 0.4996, 0.6272], ["C", 0.0005, 0.8323, 0.6266], ["C", 0.9947, 0.3299, 0.6286], ["Si", 0.1658, 0.6656, 0.583], ["Si", 0.3326, 0.0003, 0.5827], ["Si", 0.1667, 0.1666, 0.5833], ["Si", 0.3322, 0.4991, 0.5837], ["Si", 0.4989, 0.8328, 0.582], ["Si", 0.5003, 0.3336, 0.5834], ["Si", 0.6666, 0.6665, 0.5827], ["Si", 0.8337, 0.0007, 0.582], ["Si", 0.6667, 0.1674, 0.5826], ["Si", 0.8336, 0.4997, 0.583], ["Si", 0.0004, 0.8331, 0.5825], ["Si", 0.9988, 0.3326, 0.5834], ["C", 0.1667, 0.5, 0.5679], ["C", 0.3333, 0.8333, 0.5679], ["C", 0.1667, 1.0, 0.5679], ["C", 0.3333, 0.3333, 0.5679], ["C", 0.5, 0.6667, 0.5679], ["C", 0.5, 0.1667, 0.5679], ["C", 0.6667, 0.5, 0.5679], ["C", 0.8333, 0.8333, 0.5679], ["C", 0.6667, 1.0, 0.5679], ["C", 0.8333, 0.3333, 0.5679], ["C", 0.0, 0.6667, 0.5679], ["C", 0.0, 0.1667, 0.5679], ["Si", 0.1667, 0.5, 0.5236], ["Si", 0.3333, 0.8333, 0.5236], ["Si", 0.1667, 1.0, 0.5236], ["Si", 0.3333, 0.3333, 0.5236], ["Si", 0.5, 0.6667, 0.5236], ["Si", 0.5, 0.1667, 0.5236], ["Si", 0.6667, 0.5, 0.5236], ["Si", 0.8333, 0.8333, 0.5236], ["Si", 0.6667, 1.0, 0.5236], ["Si", 0.8333, 0.3333, 0.5236], ["Si", 0.0, 0.6667, 0.5236], ["Si", 0.0, 0.1667, 0.5236], ["C", 0.1667, 0.6667, 0.5088], ["C", 0.3333, 0.0, 0.5088], ["C", 0.1667, 0.1667, 0.5088], ["C", 0.3333, 0.5, 0.5088], ["C", 0.5, 0.8333, 0.5088], ["C", 0.5, 0.3333, 0.5088], ["C", 0.6667, 0.6667, 0.5088], ["C", 0.8333, 0.0, 0.5088], ["C", 0.6667, 0.1667, 0.5088], ["C", 0.8333, 0.5, 0.5088], ["C", 0.0, 0.8333, 0.5088], ["C", 0.0, 0.3333, 0.5088], ["Si", 0.1667, 0.6667, 0.4647], ["Si", 0.3333, 0.0, 0.4647], ["Si", 0.1667, 0.1667, 0.4647], ["Si", 0.3333, 0.5, 0.4647], ["Si", 0.5, 0.8333, 0.4647], ["Si", 0.5, 0.3333, 0.4647], ["Si", 0.6667, 0.6667, 0.4647], ["Si", 0.8333, 0.0, 0.4647], ["Si", 0.6667, 0.1667, 0.4647], ["Si", 0.8333, 0.5, 0.4647], ["Si", 0.0, 0.8333, 0.4647], ["Si", 0.0, 0.3333, 0.4647], ["C", 1.0, 0.5, 0.4501], ["C", 0.1667, 0.8333, 0.4501], ["C", 0.0, 0.0, 0.4501], ["C", 0.1667, 0.3333, 0.4501], ["C", 0.3333, 0.6667, 0.4501], ["C", 0.3333, 0.1667, 0.4501], ["C", 0.5, 0.5, 0.4501], ["C", 0.6667, 0.8333, 0.4501], ["C", 0.5, 1.0, 0.4501], ["C", 0.6667, 0.3333, 0.4501], ["C", 0.8333, 0.6667, 0.4501], ["C", 0.8333, 0.1667, 0.4501], ["Si", 1.0, 0.5, 0.4057], ["Si", 0.1667, 0.8333, 0.4057], ["Si", 0.0, 0.0, 0.4057], ["Si", 0.1667, 0.3333, 0.4057], ["Si", 0.3333, 0.6667, 0.4057], ["Si", 0.3333, 0.1667, 0.4057], ["Si", 0.5, 0.5, 0.4057], ["Si", 0.6667, 0.8333, 0.4057], ["Si", 0.5, 1.0, 0.4057], ["Si", 0.6667, 0.3333, 0.4057], ["Si", 0.8333, 0.6667, 0.4057], ["Si", 0.8333, 0.1667, 0.4057], ["C", 0.1667, 0.6667, 0.391], ["C", 0.3333, 0.0, 0.391], ["C", 0.1667, 0.1667, 0.391], ["C", 0.3333, 0.5, 0.391], ["C", 0.5, 0.8333, 0.391], ["C", 0.5, 0.3333, 0.391], ["C", 0.6667, 0.6667, 0.391], ["C", 0.8333, 0.0, 0.391], ["C", 0.6667, 0.1667, 0.391], ["C", 0.8333, 0.5, 0.391], ["C", 0.0, 0.8333, 0.391], ["C", 0.0, 0.3333, 0.391], ["H", 0.1667, 0.6667, 0.3659], ["H", 0.3333, 0.0, 0.3659], ["H", 0.1667, 0.1667, 0.3659], ["H", 0.3333, 0.5, 0.3659], ["H", 0.5, 0.8333, 0.3659], ["H", 0.5, 0.3333, 0.3659], ["H", 0.6667, 0.6667, 0.3659], ["H", 0.8333, 0.0, 0.3659], ["H", 0.6667, 0.1667, 0.3659], ["H", 0.8333, 0.5, 0.3659], ["H", 0.0, 0.8333, 0.3659], ["H", 0.0, 0.3333, 0.3659], ["Si", 0.9992, 0.4991, 0.0007], ["Si", 0.1702, 0.8356, 0.9996], ["Si", 0.0008, 0.9973, 0.9983], ["Si", 0.1623, 0.3324, 0.9987], ["Si", 0.3361, 0.669, 0.9984], ["Si", 0.3349, 0.1673, 0.0002], ["Si", 0.4997, 0.497, 0.9998], ["Si", 0.666, 0.8276, 0.9994], ["Si", 0.5061, 0.0035, 0.001], ["Si", 0.6635, 0.334, 0.9989], ["Si", 0.8403, 0.6692, 0.9994], ["Si", 0.8355, 0.1693, 0.0], ["C", 0.1681, 0.6673, 0.0135], ["C", 0.3355, 0.0009, 0.0146], ["C", 0.1658, 0.1664, 0.013], ["C", 0.3327, 0.4996, 0.0131], ["C", 0.5018, 0.8326, 0.0145], ["C", 0.4992, 0.3328, 0.0152], ["C", 0.6686, 0.6634, 0.0141], ["C", 0.8338, 0.9993, 0.0131], ["C", 0.671, 0.1715, 0.0147], ["C", 0.8328, 0.4997, 0.0139], ["C", 0.0038, 0.835, 0.0146], ["C", 0.0003, 0.3338, 0.0152], ["Si", 0.1671, 0.6669, 0.0584], ["Si", 0.3333, 0.0, 0.0588], ["Si", 0.1662, 0.1665, 0.0582], ["Si", 0.333, 0.4999, 0.0582], ["Si", 0.5002, 0.8327, 0.0586], ["Si", 0.5, 0.3332, 0.059], ["Si", 0.6669, 0.6657, 0.0586], ["Si", 0.8333, 0.9998, 0.0582], ["Si", 0.6679, 0.1681, 0.0588], ["Si", 0.8326, 0.4996, 0.0585], ["Si", 0.0007, 0.8338, 0.0587], ["Si", 0.9999, 0.3332, 0.0591], ["C", 0.1667, 0.5, 0.0735], ["C", 0.3333, 0.8333, 0.0735], ["C", 0.1667, 1.0, 0.0735], ["C", 0.3333, 0.3333, 0.0735], ["C", 0.5, 0.6667, 0.0735], ["C", 0.5, 0.1667, 0.0735], ["C", 0.6667, 0.5, 0.0735], ["C", 0.8333, 0.8333, 0.0735], ["C", 0.6667, 1.0, 0.0735], ["C", 0.8333, 0.3333, 0.0735], ["C", 0.0, 0.6667, 0.0735], ["C", 0.0, 0.1667, 0.0735], ["Si", 0.1667, 0.5, 0.1179], ["Si", 0.3333, 0.8333, 0.1179], ["Si", 0.1667, 1.0, 0.1179], ["Si", 0.3333, 0.3333, 0.1179], ["Si", 0.5, 0.6667, 0.1179], ["Si", 0.5, 0.1667, 0.1179], ["Si", 0.6667, 0.5, 0.1179], ["Si", 0.8333, 0.8333, 0.1179], ["Si", 0.6667, 1.0, 0.1179], ["Si", 0.8333, 0.3333, 0.1179], ["Si", 0.0, 0.6667, 0.1179], ["Si", 0.0, 0.1667, 0.1179], ["C", 0.1667, 0.6667, 0.1326], ["C", 0.3333, 0.0, 0.1326], ["C", 0.1667, 0.1667, 0.1326], ["C", 0.3333, 0.5, 0.1326], ["C", 0.5, 0.8333, 0.1326], ["C", 0.5, 0.3333, 0.1326], ["C", 0.6667, 0.6667, 0.1326], ["C", 0.8333, 0.0, 0.1326], ["C", 0.6667, 0.1667, 0.1326], ["C", 0.8333, 0.5, 0.1326], ["C", 0.0, 0.8333, 0.1326], ["C", 0.0, 0.3333, 0.1326], ["Si", 0.1667, 0.6667, 0.1768], ["Si", 0.3333, 0.0, 0.1768], ["Si", 0.1667, 0.1667, 0.1768], ["Si", 0.3333, 0.5, 0.1768], ["Si", 0.5, 0.8333, 0.1768], ["Si", 0.5, 0.3333, 0.1768], ["Si", 0.6667, 0.6667, 0.1768], ["Si", 0.8333, 0.0, 0.1768], ["Si", 0.6667, 0.1667, 0.1768], ["Si", 0.8333, 0.5, 0.1768], ["Si", 0.0, 0.8333, 0.1768], ["Si", 0.0, 0.3333, 0.1768], ["C", 1.0, 0.5, 0.1914], ["C", 0.1667, 0.8333, 0.1914], ["C", 0.0, 0.0, 0.1914], ["C", 0.1667, 0.3333, 0.1914], ["C", 0.3333, 0.6667, 0.1914], ["C", 0.3333, 0.1667, 0.1914], ["C", 0.5, 0.5, 0.1914], ["C", 0.6667, 0.8333, 0.1914], ["C", 0.5, 1.0, 0.1914], ["C", 0.6667, 0.3333, 0.1914], ["C", 0.8333, 0.6667, 0.1914], ["C", 0.8333, 0.1667, 0.1914], ["Si", 1.0, 0.5, 0.2358], ["Si", 0.1667, 0.8333, 0.2358], ["Si", 0.0, 0.0, 0.2358], ["Si", 0.1667, 0.3333, 0.2358], ["Si", 0.3333, 0.6667, 0.2358], ["Si", 0.3333, 0.1667, 0.2358], ["Si", 0.5, 0.5, 0.2358], ["Si", 0.6667, 0.8333, 0.2358], ["Si", 0.5, 1.0, 0.2358], ["Si", 0.6667, 0.3333, 0.2358], ["Si", 0.8333, 0.6667, 0.2358], ["Si", 0.8333, 0.1667, 0.2358], ["C", 0.1667, 0.6667, 0.2505], ["C", 0.3333, 0.0, 0.2505], ["C", 0.1667, 0.1667, 0.2505], ["C", 0.3333, 0.5, 0.2505], ["C", 0.5, 0.8333, 0.2505], ["C", 0.5, 0.3333, 0.2505], ["C", 0.6667, 0.6667, 0.2505], ["C", 0.8333, 0.0, 0.2505], ["C", 0.6667, 0.1667, 0.2505], ["C", 0.8333, 0.5, 0.2505], ["C", 0.0, 0.8333, 0.2505], ["C", 0.0, 0.3333, 0.2505], ["H", 0.1667, 0.6667, 0.2756], ["H", 0.3333, 0.0, 0.2756], ["H", 0.1667, 0.1667, 0.2756], ["H", 0.3333, 0.5, 0.2756], ["H", 0.5, 0.8333, 0.2756], ["H", 0.5, 0.3333, 0.2756], ["H", 0.6667, 0.6667, 0.2756], ["H", 0.8333, 0.0, 0.2756], ["H", 0.6667, 0.1667, 0.2756], ["H", 0.8333, 0.5, 0.2756], ["H", 0.0, 0.8333, 0.2756], ["H", 0.0, 0.3333, 0.2756], ["O", 0.1528, 0.646, 0.807], ["O", 0.0152, 0.6973, 0.9028], ["Ho", 0.9059, 0.7835, 0.8538], ["O", 0.8521, 0.1803, 0.9608], ["O", 0.8974, 0.1623, 0.8005], ["Ho", 0.1447, 0.1295, 0.7107], ["O", 0.343, 0.6747, 0.9596], ["O", 0.7287, 0.1057, 0.7396], ["O", 0.1698, 0.4154, 0.7963], ["Ho", 0.9056, 0.5791, 0.7195], ["Ta", 0.8973, 0.146, 0.8519], ["O", 0.0496, 0.1998, 0.7497], ["O", 0.1101, 0.7694, 0.741], ["O", 0.3396, 0.1739, 0.6819], ["O", 0.1738, 0.8428, 0.9605], ["O", 0.5129, 0.5136, 0.6815], ["Ho", 0.9502, 0.2923, 0.7162], ["O", 0.86, 0.832, 0.9061], ["Ho", 0.7933, 0.8004, 0.7098], ["O", 0.3315, 0.3526, 0.7285], ["O", 0.9612, 0.9394, 0.7414], ["O", 0.979, 0.9816, 0.679], ["O", 0.4713, 0.1139, 0.9082], ["O", 0.1333, 0.4822, 0.9054], ["O", 0.9491, 0.347, 0.8479], ["O", 0.4369, 0.5809, 0.7733], ["O", 0.7021, 0.2691, 0.8052], ["O", 0.4714, 0.2399, 0.7605], ["Ho", 0.3286, 0.0138, 0.8655], ["O", 0.5018, 0.2494, 0.8507], ["O", 0.7118, 0.5886, 0.739], ["O", 0.4961, 0.489, 0.9607], ["O", 0.8252, 0.343, 0.9091], ["O", 0.3451, 0.176, 0.9617], ["Ho", 0.4858, 0.4602, 0.8624], ["O", 0.3956, 0.0333, 0.8094], ["O", 0.3494, 0.5706, 0.8435], ["O", 0.3381, 0.6874, 0.6813], ["Ho", 0.1533, 0.8612, 0.7937], ["Ta", 0.6176, 0.9733, 0.7086], ["O", 0.7474, 0.8927, 0.7844], ["Ta", 0.3204, 0.6189, 0.8033], ["Ho", 0.5365, 0.7965, 0.8629], ["O", 0.665, 0.6792, 0.8415], ["Ho", 0.649, 0.0233, 0.7917], ["O", 0.6972, 0.0404, 0.8464], ["O", 0.6105, 0.9164, 0.9058], ["O", 0.1728, 0.8257, 0.6802], ["O", 0.4732, 0.8152, 0.8098], ["Ta", 0.2596, 0.7765, 0.7153], ["O", 0.9071, 0.42, 0.7485], ["Ho", 0.6814, 0.6349, 0.9295], ["O", 0.9643, 0.0207, 0.839], ["O", 0.5226, 0.0156, 0.964], ["O", 0.9356, 0.1688, 0.8961], ["O", 0.3387, 0.8167, 0.8776], ["O", 0.7997, 0.1373, 0.6809], ["O", 0.927, 0.8106, 0.7981], ["O", 0.5034, 0.622, 0.8981], ["O", 0.6663, 0.8554, 0.6769], ["O", 0.8603, 0.6821, 0.9611], ["Ho", 0.9614, 0.4054, 0.7969], ["O", 0.8816, 0.5621, 0.8458], ["O", 0.9942, 0.4915, 0.6828], ["Ho", 0.4148, 0.8729, 0.9287], ["O", 0.2371, 0.6124, 0.7365], ["O", 0.8427, 0.6696, 0.6792], ["O", 0.1719, 0.9874, 0.903], ["O", 0.1449, 0.3365, 0.9601], ["O", 0.6356, 0.4434, 0.8996], ["Ta", 0.0404, 0.8492, 0.9291], ["O", 0.4991, 0.9984, 0.678], ["Ho", 0.3214, 0.4878, 0.9294], ["Ta", 0.9735, 0.3537, 0.9311], ["O", 0.486, 0.4055, 0.8087], ["O", 0.3603, 0.321, 0.9054], ["O", 0.13, 0.3022, 0.6826], ["O", 0.6685, 0.8105, 0.9614], ["Ho", 0.285, 0.32, 0.7763], ["O", 0.163, 0.0833, 0.7899], ["O", 0.9961, 0.9822, 0.9596], ["O", 0.6796, 0.3437, 0.6815], ["Ho", 0.4112, 0.5816, 0.7191], ["O", 0.9913, 0.486, 0.9622], ["O", 0.1316, 0.8439, 0.8438], ["Ho", 0.7401, 0.3569, 0.8656], ["Ta", 0.5129, 0.2362, 0.8036], ["Ho", 0.1097, 0.6293, 0.8658], ["O", 0.431, 0.921, 0.7337], ["Ho", 0.8074, 0.9909, 0.9305], ["O", 0.6422, 0.3361, 0.9606], ["Ta", 0.4842, 0.2707, 0.9293], ["Ho", 0.5236, 0.343, 0.7132], ["O", 0.5985, 0.8062, 0.73], ["Ta", 0.9583, 0.0202, 0.782], ["Ho", 0.6754, 0.6631, 0.7893]]}, "definitions": "The barrier for holes is the channel's valence edge less the insulator's, and that for electrons is the insulator's conduction edge less the channel's. By our own rule, the glass's valence edge passes over one filled level for every 20 anions, which in oxides usually puts it 0.2 to 0.7 eV under the highest, and with nitrogen can put it further. Its conduction edge passes over up to as many empty levels that are spread over fewer than ten atoms.", "run_times": ["r²SCAN and HSE06 on the channel's crystal in our DFT code (8 atoms): 8 s on 16 vCPUs (Intel Xeon).", "melt, quench and vibrations of the glass with PET-MAD, 6 runs (95 atoms): 1,827 to 1,907 s each on 4 vCPUs (AMD EPYC).", "r²SCAN relaxation of the glass in our DFT code, 6 runs (95 atoms): 103 to 598 s each on 16 vCPUs (AMD EPYC).", "levels of the glass in our DFT code, once with HSE06 and twice with dielectric-dependent PBE0, 6 runs (95 atoms): 207 to 459 s each on 16 vCPUs (AMD EPYC, Intel Xeon).", "melt and quench of the insulator on the channel with PET-MAD, 10 runs (264 atoms): 748 to 2,140 s each on 16 vCPUs (AMD EPYC, Intel Xeon).", "r²SCAN relaxation of the stack in our DFT code, 10 runs (360 atoms): 237 to 390 s each on 16 vCPUs (AMD EPYC, Intel Xeon)."]}